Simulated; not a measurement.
{"formula": "Hg2SO4", "space_group": "P2/c", "property": "phonon spectrum", "method": {"name": "harmonic phonons by finite displacements in r²SCAN+rVV10", "program": "The DFT code for the forces and phonopy 4.13 for the interpolation, with our own scripts for the force constants and sums", "known_error": "In our tests of r²SCAN on insulators without moments, the highest optical frequency at Γ, without any longitudinal shift, was typically 1.3% from the measured one (91 crystals) and the entropy at 298 K 1.2% (62), with nine in ten within about 6 and 4%, but one soft polar mode was 30% too low."}, "notes": ["The force constants are from frozen waves at 8 distinct wavevectors, on a superlattice that is at least 8 Å across.", "The LO–TO splitting is from Born charges and ε∞ found by perturbation theory with r²SCAN.", "The optical frequencies at Γ are without the shift of the longitudinal modes.", "The sums over the modes are given whether or not the crystal survives to each temperature, and leave out anharmonicity and thermal expansion.", "An instability between the calculated wavevectors could be missed, as could a weak one to a uniform strain.", "The Debye temperature is that of a Debye spectrum with the same mean frequency, and can lie far from the usual one, which rests on the sound waves.", "The dispersion's lines are in the reciprocal axes of the conventional cell, and run from Γ up to the wave that doubles the primitive cell. A point with * is interpolated, which is least sure for the lowest branches, and can make a real mode imaginary. At ζ = 0 the longitudinal modes have their shift for that direction. On a superlattice under 10 Å across, a low mode with * can be off by half or more, as one was in our test of HfVGe. Here the interpolation may well make the lowest modes too soft.", "A negative frequency is an imaginary one.", "Wavevectors q are in the reciprocal axes of the conventional cell.", "The values leave out spin–orbit coupling.", "The remaining notes are on the crystal's structure and ground state.", "The gap in r²SCAN+rVV10 is typically 20 to 30% too narrow, by our tests."], "caution": "Some of these results are doubtful; see the notes after them.", "structure": {"cell": {"a": 6.309, "b": 4.366, "c": 8.332, "beta": 92.38}, "sites": [["Hg", "4g", 0.3089, 0.061, 0.0267], ["S", "2e", 0, 0.4402, 0.25], ["O", "4g", 0.0025, 0.2343, 0.1043], ["O", "4g", 0.1961, 0.3811, 0.7595]], "relaxed_in": "r²SCAN+rVV10", "starting_structure": "a measured one from the Crystallography Open Database"}, "values": {"has_imaginary_modes": false, "highest_frequency_cm-1": 1228, "optical_frequencies_at_gamma_cm-1": [33, 39, 39, 41, 43, 47, 64, 86, 97, 98, 106, 140, 148, 163, 184, 189, 195, 224, 240, 252, 270, 418, 433, 508, 511, 564, 565, 587, 612, 640, 642, 927, 939, 950, 1044, 1068, 1068, 1181, 1184], "highest_longitudinal_frequency_at_gamma_cm-1": 1226, "frequencies_at_zone_boundary_cm-1": {"q = (1/2, 0, 0)": [23, 27, 27, 30, 36, 37, 39, 66, 72, 88, 90, 91, 101, 103, 146, 157, 166, 168, 168, 191, 234, 237, 243, 296, 418, 433, 504, 529, 565, 565, 587, 609, 638, 657, 936, 939, 949, 997, 1067, 1070, 1182, 1228], "q = (0, 0, 1/2)": [25, 25, 31, 31, 40, 40, 44, 44, 49, 49, 98, 98, 112, 112, 156, 156, 172, 172, 192, 192, 231, 231, 265, 265, 425, 425, 509, 509, 564, 564, 606, 606, 640, 640, 944, 944, 1034, 1034, 1068, 1068, 1183, 1183], "q = (1/2, 1/2, 0)": [26, 34, 37, 41, 42, 43, 49, 66, 68, 74, 102, 102, 109, 121, 144, 151, 160, 166, 176, 192, 222, 225, 268, 282, 396, 416, 509, 515, 578, 583, 592, 600, 639, 643, 936, 955, 959, 968, 1078, 1103, 1181, 1196], "q = (0, 1/2, 0)": [28, 33, 34, 37, 42, 44, 45, 46, 46, 62, 99, 99, 113, 121, 140, 151, 161, 173, 189, 193, 232, 242, 249, 250, 397, 415, 505, 515, 578, 584, 592, 599, 638, 641, 937, 946, 964, 1001, 1077, 1152, 1180, 1180], "q = (1/2, 0, 1/2)": [28, 28, 33, 33, 40, 40, 50, 50, 80, 80, 101, 101, 110, 110, 141, 141, 166, 166, 180, 180, 234, 234, 268, 268, 425, 425, 518, 518, 565, 565, 600, 600, 647, 647, 943, 943, 972, 972, 1068, 1068, 1201, 1201], "q = (1/2, 1/2, 1/2)": [32, 32, 37, 37, 45, 45, 55, 55, 71, 71, 102, 102, 118, 118, 141, 141, 165, 165, 183, 183, 227, 227, 275, 275, 406, 406, 513, 513, 579, 579, 598, 598, 641, 641, 937, 937, 971, 971, 1090, 1090, 1188, 1188], "q = (0, 1/2, 1/2)": [34, 34, 37, 37, 41, 41, 46, 46, 52, 52, 100, 100, 123, 123, 138, 138, 172, 172, 185, 185, 237, 237, 251, 251, 406, 406, 510, 510, 580, 580, 598, 598, 640, 640, 935, 935, 984, 984, 1116, 1116, 1180, 1180]}, "dispersion_cm-1": {"(ζ, 0, 0)": {"ζ = 0": [0, 0, 0, 34, 39, 39, 41, 43, 47, 64, 92, 97, 97, 110, 140, 148, 163, 184, 189, 195, 224, 252, 270, 284, 418, 433, 508, 511, 563, 565, 587, 612, 640, 657, 932, 939, 950, 1044, 1068, 1069, 1181, 1226], "ζ = 1/4*": [14, 16, 30, 36, 38, 39, 43, 55, 60, 67, 91, 92, 100, 109, 143, 151, 157, 178, 180, 192, 233, 242, 257, 291, 418, 433, 506, 520, 564, 565, 587, 611, 639, 657, 927, 939, 957, 1020, 1068, 1069, 1182, 1227], "ζ = 1/2": [23, 27, 27, 30, 36, 37, 39, 66, 72, 88, 90, 91, 101, 103, 146, 157, 166, 168, 168, 191, 234, 237, 243, 296, 418, 433, 504, 529, 565, 565, 587, 609, 638, 657, 936, 939, 949, 997, 1067, 1070, 1182, 1228]}, "(0, ζ, 0)": {"ζ = 0": [0, 0, 0, 33, 39, 41, 42, 43, 47, 68, 86, 97, 106, 140, 148, 148, 163, 184, 189, 195, 225, 240, 252, 270, 418, 433, 508, 513, 565, 571, 587, 612, 640, 642, 927, 950, 954, 1044, 1069, 1143, 1181, 1184], "ζ = 1/4*": [-20, 22, 33, 36, 38, 43, 43, 46, 46, 58, 83, 96, 105, 121, 136, 164, 167, 184, 192, 193, 231, 234, 253, 261, 407, 424, 506, 514, 572, 578, 586, 610, 639, 641, 935, 941, 961, 1022, 1074, 1147, 1181, 1182], "ζ = 1/2": [28, 33, 34, 37, 42, 44, 45, 46, 46, 62, 99, 99, 113, 121, 140, 151, 161, 173, 189, 193, 232, 242, 249, 250, 397, 415, 505, 515, 578, 584, 592, 599, 638, 641, 937, 946, 964, 1001, 1077, 1152, 1180, 1180]}, "(0, 0, ζ)": {"ζ = 0": [0, 0, 0, 33, 39, 39, 41, 43, 47, 64, 97, 97, 98, 127, 148, 158, 163, 184, 189, 195, 224, 247, 252, 270, 418, 433, 508, 511, 563, 565, 599, 612, 640, 642, 939, 950, 1023, 1044, 1068, 1069, 1181, 1185], "ζ = 1/4*": [14, 18, 28, 33, 37, 40, 41, 43, 46, 60, 96, 98, 102, 125, 146, 162, 164, 180, 190, 193, 225, 239, 258, 269, 420, 431, 508, 510, 564, 565, 601, 610, 640, 641, 940, 948, 1026, 1041, 1068, 1068, 1181, 1184], "ζ = 1/2": [25, 25, 31, 31, 40, 40, 44, 44, 49, 49, 98, 98, 112, 112, 156, 156, 172, 172, 192, 192, 231, 231, 265, 265, 425, 425, 509, 509, 564, 564, 606, 606, 640, 640, 944, 944, 1034, 1034, 1068, 1068, 1183, 1183]}}, "density_of_states": {"bin_width_cm-1": 100, "percent_of_modes": [27, 20, 10, 0, 4, 12, 7, 0, 0, 8, 5, 5, 1]}, "mean_frequency_cm-1": 398, "mean_frequency_by_element_cm-1": {"Hg": 76, "S": 659, "O": 494}, "debye_temperature_of_the_mean_frequency_K": 764, "widest_gap_cm-1": 267, "branch_groups": [{"branches": 20, "range_cm-1": [0, 196], "kinetic_energy_percent": {"Hg": 55, "O": 37}}, {"branches": 4, "range_cm-1": [222, 296], "kinetic_energy_percent": {"O": 67, "Hg": 23}}, {"branches": 2, "range_cm-1": [396, 433], "kinetic_energy_percent": {"O": 100}}, {"branches": 2, "range_cm-1": [504, 529], "kinetic_energy_percent": {"O": 98}}, {"branches": 4, "range_cm-1": [563, 612], "kinetic_energy_percent": {"O": 74, "S": 25}}, {"branches": 2, "range_cm-1": [636, 657], "kinetic_energy_percent": {"O": 84, "S": 16}}, {"branches": 4, "range_cm-1": [924, 1044], "kinetic_energy_percent": {"O": 75, "S": 25}}, {"branches": 2, "range_cm-1": [1067, 1152], "kinetic_energy_percent": {"O": 63, "S": 37}}, {"branches": 2, "range_cm-1": [1180, 1228], "kinetic_energy_percent": {"O": 54, "S": 46}}], "zero_point_energy_meV_per_atom": 74.1, "vibrational_free_energy_meV_per_atom": {"50 K": 73, "100 K": 68, "200 K": 50, "298 K": 24, "600 K": -88, "1000 K": -289}, "vibrational_entropy_J_per_K_mol_atoms": {"50 K": 6.2, "100 K": 12.5, "200 K": 21.6, "298 K": 28.2, "600 K": 42.3, "1000 K": 54.1}, "isochoric_heat_capacity_J_per_K_mol_atoms": {"50 K": 7.2, "100 K": 11.1, "200 K": 15.2, "298 K": 18.0, "600 K": 22.1, "1000 K": 23.8}, "isochoric_specific_heat_at_298_K_J_per_g_K": 0.253, "mean_on_site_force_constant_N_per_m": {"Hg": 131, "S": 1143, "O": 342}, "rms_displacement_along_one_axis_at_298_K_Å": null, "rms_displacement_along_one_axis_at_0_K_Å": null, "rms_displacement_by_axis_at_298_K_Å": null}, "measured": ["The measured heat capacity is 18.86 J/(K·mol of atoms), at 298 K (quoted by the CRC Handbook of Chemistry and Physics, 2000).", "The measured standard entropy is 28.67 J/(K·mol of atoms), at 298 K (quoted by the CRC Handbook of Chemistry and Physics, 2000).", "A measured heat capacity is at constant pressure, and so tends to lie above one at constant volume. It also includes any share of the spins and of the conduction electrons.", "A measured entropy includes any share of the spins and of the conduction electrons, and what expansion adds, which a value at a fixed volume leaves out.", "Measured: heat capacity 133.05 J/(mol K), or 19.007 J/(K·mol of atoms) (298 K).", "Measured: heat capacity 131.96 J/(mol K) (298 K).", "Measured: heat capacity 31 cal/(mol K) (273 to 307 K).", "Measured: standard entropy 200.7 J/(mol K), or 28.67 J/(K·mol of atoms) (298.15 K, evaluated compilation).", "Measured: standard entropy 200.7 J/(mol K), or 28.67 J/(K·mol of atoms) (monoclinic, 298 K).", "Measured: standard entropy 200.7 J/(mol K) (298.15 K, evaluated compilation)."], "ground_state": {"method": "r²SCAN+rVV10", "program": "dft", "energy_above_hull_meV_per_atom": 0, "magnetic_order": "none"}, "notes_on_the_results": {"notes": ["No mode is imaginary at the wavevectors that were calculated. Between them the interpolation dips to 29i cm⁻¹ in a few modes, which is probably its own error. Calculated directly at q = (0, 1/4, 1/4), where it gave 25i, the lowest mode is 24 cm⁻¹.", "The zone's boundary is listed only where a wave doubles the cell. The softest mode there has 83% of its kinetic energy on Hg and 12% on O, and moves the atoms mostly along c. O moves furthest.", "The displacements are unsettled and may be far off, and the sums at 50 to 200 K are less sure than the rest, since they rest on the longest waves, which the interpolation makes too soft."]}, "run_times": {"this_property": ["r²SCAN+rVV10 single point, 2 runs (14 atoms): 22 s (96 k-points) and 35 s (72 k-points) on 4 vCPUs (AMD EPYC).", "r²SCAN+rVV10 single point, 123 runs: from 9 s (14 atoms, 96 k-points) to 71 s (56 atoms, 18 k-points) on 16 vCPUs, summing to 52 min.", "r²SCAN DFPT permittivity and Born charges with their ground state (14 atoms, 48 k-points, further k-points of its own for the field's response): 35 s on 16 vCPUs (AMD EPYC).", "phonopy, phonon spectrum and thermal properties from given force constants (14 atoms): 9 s on 4 vCPUs (Intel Xeon).", "phonopy, phonon density of states from given force constants (14 atoms): 3 s on 4 vCPUs (Intel Xeon).", "phonopy, phonon dispersion from given force constants (14 atoms): 1 s on 4 vCPUs (Intel Xeon).", "Together these used 14 vCPU-hours."]}}